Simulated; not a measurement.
{"formula": "CrSbO4", "space_group": "I-4m2", "property": "electric field gradients and quadrupole couplings", "method": {"name": "r²SCAN+U (U = 1 eV on Cr)", "program": "dft", "known_error": "In our tests on 74 crystals, none a known magnet or with a U, 83 quadrupole couplings lay typically 10% from the measured ones, but small ones can be far off, and in four salts with nearly degenerate d orbitals Fe's Mössbauer splittings were mostly 1.6 to 3 times too large."}, "notes": ["The gradients are for atoms at rest. Vzz is the tensor's principal value of largest size. A coupling is the size of eQVzz/h, for the isotope's tabulated quadrupole moment Q (Stone, IAEA, INDC(NDS)-0833, 2021). A site's number counts its element's sites in the structure's order.", "Spin–orbit coupling is left out, which can move the gradients at and beside Sb. In our tests it moved some heavy elements' by next to nothing, and Bi's in Bi₂Se₃ by over half.", "The gradients are those of the magnetic state, whose order, uneven filling of the orbitals or slight distortion can give a site a gradient or an asymmetry that the structure's symmetry forbids. Where it makes a site's atoms differ, the largest is given. An NQR line leaves out the hyperfine field of that order, which would split it.", "The remaining notes are on the crystal's structure and ground state.", "In our tests on oxides, the gap in r²SCAN with a U missed measured ones by 0.5 eV on average, and was about as often too wide as too narrow.", "r²SCAN+U can choose the wrong magnetic order, or give one to a crystal that really has none."], "caution": "Some of these results are doubtful; see the notes after them.", "structure": {"cell": {"a": 3.913, "c": 9.465}, "sites": [["Cr", "2a", 0, 0, 0], ["Sb", "2c", 0, 0.5, 0.25], ["O", "4e", 0, 0, 0.2099], ["O", "4f", 0, 0.5, 0.0434]], "relaxed_in": "r²SCAN+U (U = 1 eV on Cr)", "starting_structure": "a calculated one from the Materials Project"}, "values": {"sites": {"Cr": {"Vzz_1e21_V_per_m2": -0.049, "asymmetry": 0.0, "isotope": "53Cr", "quadrupole_coupling_size_MHz": 0.177, "highest_NQR_line_MHz": 0.088}, "Sb": {"Vzz_1e21_V_per_m2": -15.3, "asymmetry": 0.0, "Vzz_axis": "along c (towards a neighbouring O)", "isotope": "121Sb", "quadrupole_coupling_size_MHz": 201, "highest_NQR_line_MHz": 60.2}, "O1": {"Vzz_1e21_V_per_m2": 10.3, "asymmetry": 0.94, "isotope": "17O", "quadrupole_coupling_size_MHz": 6.37, "highest_NQR_line_MHz": 1.7}, "O2": {"Vzz_1e21_V_per_m2": -10.3, "asymmetry": 0.67, "isotope": "17O", "quadrupole_coupling_size_MHz": 6.39, "highest_NQR_line_MHz": 1.79}}}, "ground_state": {"method": "r²SCAN+U", "program": "dft", "energy_above_hull_meV_per_atom": 104, "magnetic_order": "antiferromagnetic"}, "notes_on_the_results": {"notes": ["By Löwdin's projections, Sb's p orbital along the axis of Vzz holds 0.57 electrons, and the two across it 0.58 each on average. These counts move charge from anions to cations, so they compare only between sites with like neighbours, and to about 0.03 electron. In our tests an imbalance of under 0.2 electron followed the gradient poorly.", "Where the asymmetry is near 1, Vzz's sign and axis say little.", "The remaining notes are on the crystal's structure and ground state.", "The crystal lies 104 meV per atom above another structure of this formula, one built by analogy with a form of VSbO₄, in space group I4_1md."]}, "run_times": {"this_property": ["r²SCAN+U single point with electric field gradients (12 atoms, 256 k-points, spin-polarised): 25 s on 4 vCPUs (AMD EPYC).", "r²SCAN+U single point (12 atoms, 256 k-points, spin-polarised): 30 s on 4 vCPUs (AMD EPYC).", "Together these used 3.7 vCPU-minutes."]}}